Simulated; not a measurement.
{"formula": "KCaBeCl5", "space_group": "C2/c", "property": "relaxed structure and formation energy", "method": {"name": "r²SCAN+rVV10", "program": "dft"}, "notes": ["A learned potential took the relaxation's first steps, and DFT finished it. No distortion of lower symmetry was looked for, except any that an order of spins or orbitals brings, so the crystal may be unstable against one.", "The hull is built from a list of measured and predicted phases of these elements, in the same method. Most of those were relaxed by a learned potential and then loosely by DFT, which in a few left the potential's cell as it was.", "A label such as Cl1 counts that element's sites, in the structure's order.", "The formation energy is relative to bcc K, fcc Ca, hcp Be and Cl₂ molecules.", "Our list of phases has no other structure of this formula, so none was compared.", "The gap of a halide in r²SCAN+rVV10 is typically 25 to 35% too narrow, by our tests."], "values": {"formation_energy_eV_per_atom": -2.263, "energy_above_hull_meV_per_atom": 34, "cohesive_energy_eV_per_atom": 3.96, "band_gap_eV": 6.3, "gap_is_direct": false, "least_direct_gap_eV": 6.31, "density_g_per_cm3": 2.09, "volume_Å3_per_atom": 26.31, "magnetic_order": "none", "dimensions_of_bonding": 3, "is_polar": false, "nearest_neighbours_Å": {"Be–Cl": 2.04, "Ca–Cl": 2.59, "K–Cl": 2.96}, "neighbours": {"K": "9 Cl (5 at 2.96 to 3.12 and 4 at 3.78 to 3.95 Å) and 1 Be at 3.79 Å", "Ca": "6 Cl (2 at 2.59, 2 at 2.78 and 2 at 2.81 Å) [CaCl₆ octahedron, angles 86 to 94°]", "Be": "4 Cl (2 at 2.04 and 2 at 2.05 Å) [BeCl₄ tetrahedron]", "Cl1": "2 Ca at 2.59 Å (129° apart) and 1 K at 2.96 Å", "Cl2": "1 Be at 2.04 Å, 1 Ca at 2.78 Å and 2 K at 3.12 and 3.78 Å", "Cl3": "1 Be at 2.05 Å, 1 Ca at 2.81 Å and 2 K at 3.09 and 3.95 Å"}, "lowest_mixture_of_other_formulas": [{"formula": "K2BeCl4", "space_group": "Pnma", "share_of_atoms": 0.438, "formation_energy_eV_per_atom": -2.112, "structure_is_by_analogy": true}, {"formula": "CaCl2", "space_group": "Pbca", "share_of_atoms": 0.375, "formation_energy_eV_per_atom": -2.808, "structure_is_by_analogy": true}, {"formula": "BeCl2", "space_group": "I4_1/acd", "share_of_atoms": 0.188, "formation_energy_eV_per_atom": -1.707, "structure_is_from": "the Materials Project"}], "energy_above_that_mixture_meV_per_atom": 34}, "structure": {"cell": {"a": 8.607, "b": 11.45, "c": 9.353, "beta": 114.03}, "sites": [["K", "4e", 0, 0.3559, 0.25], ["Ca", "4a", 0, 0, 0], ["Be", "4e", 0, 0.6871, 0.25], ["Cl", "4e", 0, 0.0977, 0.25], ["Cl", "8f", 0.1189, 0.2132, 0.6446], ["Cl", "8f", 0.1686, 0.4169, 0.9225]], "relaxed_in": "r²SCAN+rVV10", "before_relaxation": {"source": "a calculated one from the Alexandria database", "space_group": "C2/c", "cell": {"a": 8.827, "b": 11.566, "c": 9.663, "beta": 114.12}, "sites": [["K", "4e", 0, 0.3509, 0.25], ["Ca", "4a", 0, 0, 0], ["Be", "4e", 0, 0.6867, 0.25], ["Cl", "4e", 0, 0.091, 0.25], ["Cl", "8f", 0.1117, 0.2145, 0.6423], ["Cl", "8f", 0.1692, 0.4183, 0.9121]]}}, "notes_on_the_results": {"notes": ["Through its 6 Cl, Ca shares corners with 2 Ca (Ca–Cl–Ca 129°) and 4 Be. Through its 4 Cl, Be shares corners with 4 Ca. That count leaves out K.", "The CaCl₂ in the mixture lies 10 meV per atom below a measured form, which is in space group Pnnm (COD 1011280).", "No moments survive from a start with parallel spins.", "The band gap is indirect, from a point near k = (0, 0.26, 0) to Γ. At their nearest, the two edges' k-points lie 0.14 Å⁻¹ apart. The least direct gap lies at Γ. Here k is in the reciprocal axes of the conventional cell."], "on_the_method": {"known_error": "On compounds with a large volume per atom in our tests, it missed measured formation enthalpies by 0.06 eV per atom and volumes by 1.7% on average. Its competing phases and elements may have used any of our builds. Put on one zero, their energies agreed within 0.13 meV per atom in nine of ten, but about one magnetic run in fifty ended in another state."}}, "run_times": {"relaxation_and_ground_state": ["The learned potential PET-MAD, first guess at the structure, which DFT may not use (16 atoms): 17 s on 4 vCPUs (AMD EPYC).", "r²SCAN+rVV10 single point, 2 runs (16 atoms): 12 s (24 k-points, spin-polarised) and 17 s (100 k-points) on 16 vCPUs (Intel Xeon).", "r²SCAN+rVV10 relaxation (16 atoms, 24 k-points, 5 steps): 7 s on 16 vCPUs (Intel Xeon).", "r²SCAN+rVV10 single point with band energies, 2 runs (16 atoms, 24 k-points): 5 s (bands at 14 k-points) and 9 s (bands at 73 k-points) on 16 vCPUs (Intel Xeon).", "Together these used 14 vCPU-minutes."]}}